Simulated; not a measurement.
{"formula": "NiCO4", "space_group": "P2_1", "property": "electric field gradients and quadrupole couplings", "method": {"name": "r²SCAN+U (U = 2.4 eV on Ni)", "program": "our DFT code", "known_error": "In our tests on 74 crystals, none a known magnet or with a U, 83 quadrupole couplings lay typically 10% from the measured ones, but small ones can be far off, and in four salts with nearly degenerate d orbitals Fe's Mössbauer splittings were mostly 1.6 to 3 times too large."}, "notes": ["The gradients are for atoms at rest. Vzz is the tensor's principal value of largest size. A coupling is the size of eQVzz/h, for the isotope's tabulated quadrupole moment Q (Stone, IAEA, INDC(NDS)-0833, 2021). A site's number counts its element's sites in the structure's order.", "The gradients are those of the magnetic state, whose order, uneven filling of the orbitals or slight distortion can give a site a gradient or an asymmetry that the structure's symmetry forbids. Where it makes a site's atoms differ, the largest is given. An NQR line leaves out the hyperfine field of that order, which would split it.", "The remaining notes are on the crystal's structure and ground state.", "In our tests on oxides, the gap in r²SCAN with a U missed measured ones by 0.5 eV on average, and was about as often too wide as too narrow.", "r²SCAN+U can choose the wrong magnetic order, or give one to a crystal that really has none."], "caution": "Some of these results are doubtful; see the notes after them.", "values": {"sites": {"Ni1": {"Vzz_1e21_V_per_m2": 3.02, "asymmetry": 0.42, "isotope": "61Ni", "quadrupole_coupling_size_MHz": 11.8, "highest_NQR_line_MHz": 6.09}, "Ni2": {"Vzz_1e21_V_per_m2": 3.14, "asymmetry": 0.31, "isotope": "61Ni", "quadrupole_coupling_size_MHz": 12.3, "highest_NQR_line_MHz": 6.25}, "C1": {"Vzz_1e21_V_per_m2": 2.96, "asymmetry": 0.31}, "C2": {"Vzz_1e21_V_per_m2": 2.93, "asymmetry": 0.34}, "O1": {"Vzz_1e21_V_per_m2": 14.6, "asymmetry": 0.04, "Vzz_axis": "towards a neighbouring O", "isotope": "17O", "quadrupole_coupling_size_MHz": 9.02, "highest_NQR_line_MHz": 2.71}, "O2": {"Vzz_1e21_V_per_m2": -11.4, "asymmetry": 0.97, "Vzz_axis": "at 83° to its shortest bond (to C)", "isotope": "17O", "quadrupole_coupling_size_MHz": 7.08, "highest_NQR_line_MHz": 1.88}, "O3": {"Vzz_1e21_V_per_m2": -12.5, "asymmetry": 0.85, "Vzz_axis": "at 84° to its shortest bond (to C)", "isotope": "17O", "quadrupole_coupling_size_MHz": 7.72, "highest_NQR_line_MHz": 2.09}, "O4": {"Vzz_1e21_V_per_m2": 14.9, "asymmetry": 0.11, "Vzz_axis": "towards a neighbouring O", "isotope": "17O", "quadrupole_coupling_size_MHz": 9.22, "highest_NQR_line_MHz": 2.76}, "O5": {"Vzz_1e21_V_per_m2": -14.3, "asymmetry": 0.85, "Vzz_axis": "at 86° to its shortest bond (to C)", "isotope": "17O", "quadrupole_coupling_size_MHz": 8.87, "highest_NQR_line_MHz": 2.41}, "O6": {"Vzz_1e21_V_per_m2": -14.1, "asymmetry": 0.85, "Vzz_axis": "at 86° to its shortest bond (to C)", "isotope": "17O", "quadrupole_coupling_size_MHz": 8.73, "highest_NQR_line_MHz": 2.37}, "O7": {"Vzz_1e21_V_per_m2": -15.3, "asymmetry": 0.78, "Vzz_axis": "at 89° to its shortest bond (to C)", "isotope": "17O", "quadrupole_coupling_size_MHz": 9.45, "highest_NQR_line_MHz": 2.59}, "O8": {"Vzz_1e21_V_per_m2": -14.6, "asymmetry": 0.84, "Vzz_axis": "at 89° to its shortest bond (to C)", "isotope": "17O", "quadrupole_coupling_size_MHz": 9.06, "highest_NQR_line_MHz": 2.46}}}, "structure": {"cell": {"a": 3.093, "b": 8.851, "c": 9.189, "beta": 90.71}, "sites": [["Ni", "2a", 0.109, 0, 0.3778], ["Ni", "2a", 0.1116, 0.8595, 0.8722], ["C", "2a", 0.3029, 0.3209, 0.4055], ["C", "2a", 0.3064, 0.5303, 0.9024], ["O", "2a", 0.0515, 0.7164, 0.2334], ["O", "2a", 0.1187, 0.2068, 0.4572], ["O", "2a", 0.1302, 0.6488, 0.946], ["O", "2a", 0.1356, 0.0982, 0.7537], ["O", "2a", 0.3783, 0.4195, 0.9931], ["O", "2a", 0.3791, 0.4373, 0.4884], ["O", "2a", 0.3902, 0.3306, 0.268], ["O", "2a", 0.391, 0.5068, 0.7654]], "relaxed_in": "r²SCAN+U (U = 2.4 eV on Ni)", "starting_structure": "a calculated one from the Alexandria database"}, "ground_state": {"method": "r²SCAN+U", "program": "our DFT code", "energy_above_hull_meV_per_atom": 106, "magnetic_order": "ferrimagnetic"}, "notes_on_the_results": {"notes": ["By Löwdin's projections, O4's p orbital along the axis of Vzz holds 1.18 electrons, and the two across it 1.51 each on average; O7's p orbital along the axis of Vzz holds 1.88 electrons, and the two across it 1.56 each on average; O8's p orbital along the axis of Vzz holds 1.87 electrons, and the two across it 1.56 each on average. These counts move charge from anions to cations, so they compare only between sites with like neighbours, and to about 0.03 electron. In our tests such counts followed large changes of a gradient, but not always those of about 10%.", "The gradient at Ni1 and Ni2 is less sure than the known error says. In our repeats of gradients over 0.3 × 10²¹ V/m² that passed our other checks, our DFT code's and VASP's sizes differed by over a quarter at 17 of 48 sites of Ni and 12 of 44 of Ir, against 4% of all others.", "Where the asymmetry is near 1, Vzz's sign and axis say little.", "The remaining notes are on the crystal's structure and ground state.", "The crystal's relaxation began in space group P2_1/c with 24 atoms in the primitive cell, and didn't keep that symmetry.", "The crystal holds O₂ or O₃ units that are hardly reduced. They gain from oxygen's fitted energy without having reacted, so it looks more stable than it is."]}, "run_times": {"this_property": ["Our DFT code, r²SCAN+U single point with electric field gradients (24 atoms, 144 k-points, spin-polarised): 79 s on 16 vCPUs (AMD EPYC).", "Our DFT code, r²SCAN+U single point (24 atoms, 144 k-points, spin-polarised): 1.8 min on 16 vCPUs (AMD EPYC).", "Together these used 49 vCPU-minutes."]}}